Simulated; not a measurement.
{"formula": "Cs2TlTaO4", "space_group": "Imm2", "property": "band gap", "method": {"name": "HSE06, without phonons or spin–orbit coupling, but for the values that name the coupling", "program": "dft"}, "notes": ["HSE06's band edges were sought on its k-mesh, at points where the ground state's bands lie at or near their edges, and where its own levels pointed to a narrower gap. So a place that symmetry doesn't fix is usually taken from those bands, and is only rough.", "The change that spin–orbit coupling makes to the gap is from HSE06 made self-consistent with it.", "Coordinates of k are in the reciprocal axes of the conventional cell."], "structure": {"cell": {"a": 6.358, "b": 8.885, "c": 6.946}, "sites": [["Cs", "4d", 0, 0.2492, 0], ["Tl", "2a", 0, 0, 0.4584], ["Ta", "2b", 0, 0.5, 0.555], ["O", "4c", 0.2605, 0, 0.2103], ["O", "4d", 0, 0.3274, 0.4078]], "relaxed_in": "r²SCAN", "starting_structure": "a calculated one from the Open Quantum Materials Database"}, "values": {"band_gap_eV": 4.77, "gap_type": "indirect", "valence_top_at": "zone-boundary point k = (0.5, 0.5, 0.5)", "conduction_bottom_at": "near k = (0.35, 0, 0)", "least_direct_gap_eV": 5.13, "least_direct_gap_at": "near k = (0.43, 0.24, 0.03)", "band_gap_with_spin_orbit_eV": 4.62, "least_direct_gap_with_spin_orbit_eV": 4.95}, "ground_state": {"method": "r²SCAN", "program": "dft", "energy_above_hull_meV_per_atom": 5, "band_gap_eV": 4.11, "band_gap_with_spin_orbit_eV": 3.94, "magnetic_order": "none"}, "notes_on_the_results": {"on_the_method": {"known_error": "In our tests on 35 oxides of early transition metals to which it gave over 4 eV, HSE06's gap was always wider than the measured one, mostly an edge of absorption, by 1.0 eV on average."}}, "run_times": {"this_property": ["HSE06 single point with band energies, 2 runs (8 atoms, 3×3×3 k-mesh): 11 s (bands at 3 k-points) and 12 s (bands at 7 k-points) on 16 vCPUs (Intel Xeon).", "HSE06+SOC single point with band energies (8 atoms, 3×3×3 k-mesh, bands at 3 k-points): 90 s on 16 vCPUs (Intel Xeon).", "Together these used 30 vCPU-minutes."]}}